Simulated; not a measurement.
{"formula": "ZnSe", "space_group": "R3m", "property": "piezoelectric response", "method": {"name": "r²SCAN, from the Berry phases and stresses of strained cells, the Born charges and the vibrations at Γ, at 0 K", "program": "dft", "known_error": "In our tests of r²SCAN on three crystals like wurtzite, d₃₃ was 2 to 20% from the measured one, and a soft crystal's coefficients, or those whose electrons' and atoms' parts largely cancel, can be much further off."}, "notes": ["The coefficients are the independent ones of one domain, in Voigt's notation, with x along a and y in the plane of a and b. e is for a held strain, and d for a free crystal. Both change sign in the inverted crystal.", "The remaining notes are on the crystal's structure and ground state.", "The gap in r²SCAN is typically 20 to 30% too narrow, by our tests."], "caution": "Some of these results are doubtful; see the notes after them.", "structure": {"cell": {"a": 4.004, "c": 58.965}, "sites": [["Zn", "3a", 0, 0, 0], ["Zn", "3a", 0, 0, 0.1112], ["Zn", "3a", 0, 0, 0.2224], ["Zn", "3a", 0, 0, 0.3889], ["Zn", "3a", 0, 0, 0.6112], ["Zn", "3a", 0, 0, 0.8334], ["Se", "3a", 0, 0, 0.0416], ["Se", "3a", 0, 0, 0.1528], ["Se", "3a", 0, 0, 0.264], ["Se", "3a", 0, 0, 0.4306], ["Se", "3a", 0, 0, 0.6528], ["Se", "3a", 0, 0, 0.8751]], "relaxed_in": "r²SCAN", "starting_structure": "a calculated one from the Alexandria database"}, "values": {"largest_longitudinal_e_C_per_m2": 0.02, "largest_longitudinal_d_pC_per_N": 0.3, "largest_shear_d_pC_per_N": 0.6, "size_of_hydrostatic_d_pC_per_N": 0.2, "largest_longitudinal_g_mV_m_per_N": 3.6, "largest_thickness_coupling_k2_percent": 0.0, "largest_shear_thickness_coupling_k2_percent": 0.0, "largest_clamped_film_e31f_C_per_m2": 0.03, "largest_harvesting_figure_GPa": 0.01, "e_C_per_m2": {"e15": -0.02, "e22": 0.0, "e31": -0.02, "e33": 0.01}, "d_pC_per_N": {"d15": -0.6, "d22": 0.0, "d31": -0.2, "d33": 0.2}, "elastic_constants_GPa": {"C11": 108, "C12": 49.0, "C13": 37.4, "C33": 123, "C44": 25.6, "C14": -3.5}}, "ground_state": {"method": "r²SCAN", "program": "dft", "energy_above_hull_meV_per_atom": 0, "magnetic_order": "none"}, "notes_on_the_results": {"notes": ["The longitudinal e is largest in size along (x, y, z) = (0.00, 0.86, 0.50), at −0.02 C/m². Of that, +0.47 comes from the electrons with the atoms held, and −0.49 from the atoms' shifts, to which the vibration at 205 cm⁻¹ (54% Zn and 46% Se, by kinetic energy) gives −0.30.", "A plate's most nearly longitudinal thickness vibration has a coupling k² of under 0.1%, however the plate is cut. A shear thickness vibration's k² is under 0.1% in any cut.", "In a film that its substrate holds in the plane, the transverse coefficient e₃₁,f, which is the charge on its faces for a stretch in the plane, is up to 0.03 C/m² in size, with the film's normal along c. The harvesting figure e₃₁,f²/ε is under 0.1 GPa.", "In size, the largest longitudinal d is 0.3 pC/N, along (x, y, z) = (0.00, 0.87, 0.50). The largest voltage coefficient g of a plate with electrodes on its faces, which is d over the free crystal's permittivity, both along its normal, is 3.6 mV m/N, along (x, y, z) = (0.00, 0.87, 0.50). The largest shear coefficient of any cut is 0.6 pC/N in size, with the field along a, and the shear in a plane that contains the field. The hydrostatic coefficient, which is the polarisation that an equal pressure on all sides gives, is 0.2 pC/N in size. For a field along the polar axis, in whichever sense gives the larger result, the least of the three principal strain coefficients is −0.2 pC/N. That is no further from zero than its error of 0.8 pC/N, so its sign isn't settled.", "No total e here reaches 0.1 C/m², and two programs' values can differ by 0.02 C/m², so e and the figures that follow from it are rough."]}, "run_times": {"this_property": ["r²SCAN DFPT Γ-point phonons, permittivity and Born charges with their ground state (12 atoms, 64 k-points, 432-point k-mesh for the density and further k-points of its own for the field's response): 1.7 min on 16 vCPUs (AMD EPYC).", "r²SCAN single point with Berry-phase polarisation, 5 runs (12 atoms, 8×8×8 k-mesh): 15 to 38 s each on 16 vCPUs (AMD EPYC), summing to 2.7 min.", "Together these used 70 vCPU-minutes."]}}